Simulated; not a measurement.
{"formula": "SrAg3Ga9", "space_group": "C2/m", "property": "plasma frequency and Fermi velocity", "method": {"name": "r²SCAN", "program": "The DFT code and BoltzTraP2 26.3.1", "known_error": "In our tests on 28 metals, its plasma frequencies missed the measured ones by 13% in the median and were mostly too high, most of all in the magnets Fe and FeSn, at 1.7 and 2.6 times the measured."}, "notes": ["BoltzTraP2 interpolated the bands from 5325 irreducible k-points. The sums over the Fermi surface are at 300 K, without spin–orbit coupling. The plasma frequency is Drude's, unscreened. All electrons are taken to have one mean free path λ, which isn't calculated. Correlations that make electrons heavier are left out."], "structure": {"cell": {"a": 5.767, "b": 13.128, "c": 7.047, "beta": 113.17}, "sites": [["Sr", "2a", 0, 0, 0], ["Ag", "2d", 0, 0.5, 0.5], ["Ag", "4e", 0.25, 0.25, 0], ["Ga", "2c", 0, 0, 0.5], ["Ga", "8j", 0.1096, 0.3923, 0.2173], ["Ga", "8j", 0.1802, 0.1793, 0.3551]], "relaxed_in": "r²SCAN", "starting_structure": "a calculated one from the Alexandria database"}, "values": {"plasma_frequency_eV": 5.62, "rms_fermi_velocity_1e5_m_per_s": 8.52, "resistivity_times_mean_free_path_1e-16_ohm_m2": 14.0, "lowest_plasma_frequency_eV": 4.56, "highest_plasma_frequency_eV": 6.32, "resistivity_times_mean_free_path_along_best_axis_1e-16_ohm_m2": 11.8, "resistivity_times_mean_free_path_along_worst_axis_1e-16_ohm_m2": 19.7}, "ground_state": {"method": "r²SCAN", "program": "dft", "energy_above_hull_meV_per_atom": 114, "magnetic_order": "none"}, "notes_on_the_results": {"notes": ["The plasma frequency is 6.32 eV along b, 5.83 at 7° from a and 4.56 at 7° from the normal to the ab plane, with a root mean square of 5.62. On their own k-mesh, these sums have 0.31 states per eV and atom at the Fermi level.", "The resistivity times λ is 11.8 × 10⁻¹⁶ Ω m² along b, 12.8 at 5° from a and 19.7 at 5° from the normal to the ab plane, with a harmonic mean of 14.0."]}, "run_times": {"this_property": ["r²SCAN single point with band energies, 13 runs (13 atoms, 240 k-points): from 27 s (bands at 114 k-points) to 98 s (bands at 1,332 k-points) on 16 vCPUs (Intel Xeon), summing to 11 min.", "BoltzTraP2, band interpolation and Boltzmann transport, 4 runs (13 atoms, 8 bands): from 9 s (114 irreducible k-points) to 25 s (1,958 irreducible k-points) on 4 vCPUs (AMD EPYC), summing to 55 s.", "BoltzTraP2, band interpolation and Boltzmann transport (13 atoms, 8 bands, 5,325 irreducible k-points): 72 s on 32 vCPUs (AMD EPYC).", "Together these used 3.7 vCPU-hours."]}}